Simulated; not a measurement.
{"formula": "Ce3Pt3InSn2", "space_group": "Amm2", "property": "Bader charges", "method": {"name": "r²SCAN, with Bader's analysis of the density", "program": "our DFT code", "known_error": "In our tests on over 100 crystals, our DFT code's and VASP's mean charges of an element differed by 0.01 e in the median, and by about 0.3 e at most, in perchlorates, where our DFT code's match a calculation with all the electrons."}, "notes": ["Sites are numbered by element in the order of the structure's list, and are given only where an element's atoms differ by 0.05 e or more.", "A Bader charge is not an oxidation state: in a salt it's usually smaller, and in an alloy it also counts how the atoms share the space.", "Our own script averages the atoms' charges, and gives any maximum of the density on a bond between two like atoms of a non-metal or metalloid to those atoms.", "Electrons between the atoms, as in an electride, count as an atom's unless the density has a maximum there.", "The values leave out spin–orbit coupling.", "The remaining notes are on the crystal's structure and ground state.", "r²SCAN leaves the 4f electron of trivalent Ce at the Fermi level, which can make an insulator a metal. A partly filled 4f shell has several states in r²SCAN, and a calculation can end in one that is up to 0.1 eV per atom above the lowest.", "r²SCAN can give a metal moments that are too large, or that the real one lacks, and can choose the wrong order."], "caution": "The crystal's structure or ground state is in some doubt; see the notes after the results.", "structure": {"cell": {"a": 4.156, "b": 13.166, "c": 7.608}, "sites": [["Ce", "2a", 0, 0, 0], ["Ce", "4d", 0, 0.2069, 0.375], ["Pt", "2a", 0, 0, 0.5884], ["Pt", "4e", 0.5, 0.1664, 0.0827], ["In", "2b", 0.5, 0, 0.3339], ["Sn", "4e", 0.5, 0.1248, 0.7062]], "relaxed_in": "r²SCAN", "starting_structure": "a calculated one from the Open Quantum Materials Database"}, "values": {"mean_charges_e": {"Ce": 1.5, "Pt": -1.56, "In": 0.15, "Sn": 0.02}, "charges_of_unlike_sites_e": {"Pt1": -1.48, "Pt2": -1.6}, "mean_basin_volumes_Å3": {"Ce": 20.6, "Pt": 26.4, "In": 21.1, "Sn": 22.9}}, "ground_state": {"method": "r²SCAN", "program": "our DFT code", "energy_above_hull_meV_per_atom": 0, "magnetic_order": "antiferromagnetic", "kind_of_order_is_decided_in_this_method": false}, "notes_on_the_results": {"notes": ["The remaining notes are on the crystal's structure and ground state.", "The magnetic order is undecided, since the lowest states are too close to rank with confidence.", "Spin–orbit coupling takes the ground state's density of states at the Fermi level from 0.79 to 0.99 per eV per atom. So large a change may come from a sharp peak, and is then unreliable."]}, "run_times": {"this_property": ["Our DFT code, r²SCAN single point with Bader charges (18 atoms, 240 k-points, spin-polarised): 2.5 min on 16 vCPUs (AMD EPYC)."]}}